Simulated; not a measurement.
{"formula": "Cs2U3(HPO3)4(PO4)2", "space_group": "C2/m", "property": "electronic permittivity and Born charges", "method": {"name": "HSE06 perturbation theory, with the ions held, on the structure from r²SCAN+U (U = 1 eV on uranium), in its magnetic order", "program": "dft", "known_error": "In our tests of HSE06 on 15 magnetic insulators, beside four in which it gave no value or didn't finish, the electronic permittivity was typically 6% from the measured one, and no crystal's mean error was much over 10%, except in two compounds of Eu, whose values were 20 and 51% too high, but no tested crystal was molecular or hydrogen-bonded."}, "notes": ["The indices and the reflectance, at normal incidence, hold well below the gap and above the vibrations, and the polarisability is by Clausius and Mossotti's relation. A single permittivity is a mean over directions, and the single index and the reflectance follow from the mean electronic permittivity. The principal indices are listed lowest first, and the birefringence is their spread.", "Tensors have x along a and y in the plane of a and b, and a Born tensor is that of the atom at its site's listed position, with a row for each direction of the field. An element's sites are numbered in the structure's order.", "The structure's stability wasn't tested in HSE06.", "The values leave out spin–orbit coupling.", "The remaining notes are on the crystal's structure and ground state.", "The ground state's moments on uranium are the spins alone, without the orbital moments that spin–orbit coupling brings. The real moments on uranium, and their order, may be quite different, or they may vanish.", "In our tests on UO₂, CeO₂ and CeF₃, the gap in r²SCAN+U was about 1 to 3 eV too narrow (against the measured gaps in Chen and Kaltsoyannis, J. Phys. Chem. C 126, 11426, 2022; Lukens et al., Chemical Science, 2023; and Itoh et al., Journal of Luminescence, 2009).", "With spin–orbit coupling a gap in r²SCAN+U is usually too narrow, so it needn't be nearer the real one than the gap without.", "r²SCAN+U can choose the wrong magnetic order, or give one to a crystal that really has none."], "caution": "The crystal's structure or ground state is in some doubt; see the notes after the results.", "structure": {"cell": {"a": 25.889, "b": 5.639, "c": 7.663, "beta": 99.49}, "sites": [["Cs", "4i", 0.1697, 0, 0.079], ["U", "2a", 0, 0, 0], ["U", "4i", 0.3206, 0, 0.4257], ["H", "4i", 0.0561, 0, 0.5854], ["H", "4i", 0.4632, 0, 0.345], ["P", "4i", 0.0853, 0, 0.4467], ["P", "4i", 0.2438, 0, 0.6875], ["P", "4i", 0.4314, 0, 0.178], ["O", "4i", 0.0453, 0, 0.2752], ["O", "4i", 0.2296, 0, 0.4837], ["O", "4i", 0.3038, 0, 0.7267], ["O", "4i", 0.3747, 0, 0.2021], ["O", "8j", 0.0541, 0.2762, 0.9174], ["O", "8j", 0.1181, 0.2247, 0.4622], ["O", "8j", 0.2201, 0.2213, 0.7636]], "relaxed_in": "r²SCAN+U (U = 1 eV on uranium)", "starting_structure": "a measured one from the Crystallography Open Database"}, "values": {"electronic_permittivity": 2.73, "refractive_index": 1.65, "principal_refractive_indices": [1.604, 1.664, 1.685], "birefringence": 0.081, "reflectance_below_the_gap": 0.06, "electronic_polarisability_Å3_per_formula_unit": 48.1, "electronic_permittivity_tensor": [[2.76, 0, -0.05], [0, 2.84, 0], [-0.05, 0, 2.59]], "born_charges_e": [{"site": "Cs", "mean": 1.36, "tensor": [[1.21, 0, 0.08], [0, 1.3, 0], [0.07, 0, 1.56]]}, {"site": "U1", "mean": 5.62, "tensor": [[5.67, 0, 0.59], [0, 5.58, 0], [-0.37, 0, 5.62]]}, {"site": "U2", "mean": 5.25, "tensor": [[5.59, 0, -0.3], [0, 5.93, 0], [-0.21, 0, 4.21]]}, {"site": "H1", "mean": -0.29, "tensor": [[-0.3, 0, -0.02], [0, -0.27, 0], [-0.03, 0, -0.28]]}, {"site": "H2", "mean": -0.29, "tensor": [[-0.27, 0, 0.02], [0, -0.3, 0], [0.01, 0, -0.31]]}, {"site": "P1", "mean": 3.62, "tensor": [[3.6, 0, 1.04], [0, 4.0, 0], [1.24, 0, 3.26]]}, {"site": "P2", "mean": 3.27, "tensor": [[3.25, 0, -0.76], [0, 4.17, 0], [-0.29, 0, 2.38]]}, {"site": "P3", "mean": 3.53, "tensor": [[3.75, 0, -0.99], [0, 4.3, 0], [-1.14, 0, 2.54]]}, {"site": "O1", "mean": -2.15, "tensor": [[-1.92, 0, -1.72], [0, -0.99, 0], [-1.27, 0, -3.55]]}, {"site": "O2", "mean": -1.63, "tensor": [[-1.77, 0, 0.4], [0, -1.49, 0], [0.2, 0, -1.61]]}, {"site": "O3", "mean": -1.62, "tensor": [[-1.98, 0, 0.37], [0, -1.29, 0], [0.12, 0, -1.6]]}, {"site": "O4", "mean": -1.95, "tensor": [[-3.07, 0, 0.93], [0, -1.19, 0], [1.11, 0, -1.58]]}, {"site": "O5", "mean": -2.08, "tensor": [[-1.93, -1.12, 0.66], [-1.16, -2.93, 1.0], [0.65, 0.87, -1.38]]}, {"site": "O6", "mean": -1.99, "tensor": [[-2.08, -1.23, -0.38], [-1.36, -2.76, -0.51], [-0.5, -0.58, -1.14]]}, {"site": "O7", "mean": -1.88, "tensor": [[-1.45, 0.75, 0.04], [0.88, -2.8, 0.31], [0.04, 0.17, -1.39]]}]}, "ground_state": {"method": "r²SCAN+U", "program": "dft", "energy_above_hull_meV_per_atom": 0, "magnetic_order": "ferromagnetic", "kind_of_order_is_decided_in_this_method": false}, "notes_on_the_results": {"notes": ["The remaining notes are on the crystal's structure and ground state.", "The magnetic order is undecided, since the lowest states are too close to rank with confidence."]}, "run_times": {"this_property": ["HSE06 single point (35 atoms, 15 k-points, spin-polarised): 14 min on 16 vCPUs (Intel Xeon).", "HSE06 DFPT permittivity and Born charges with their ground state (35 atoms, 15 k-points, spin-polarised): 86 min on 32 vCPUs (Intel Xeon).", "Together these used 50 vCPU-hours."]}}